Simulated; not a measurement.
{"formula": "NiPtNbO6", "space_group": "P4_2nm", "property": "Bader charges", "method": {"name": "r²SCAN+U (U = 2.4 eV on Ni), with Bader's analysis of the density", "program": "our DFT code", "known_error": "In our tests on over 100 crystals, our DFT code's and VASP's mean charges of an element differed by 0.01 e in the median, and by about 0.3 e at most, in perchlorates, where our DFT code's match a calculation with all the electrons."}, "notes": ["A Bader charge is not an oxidation state: in a salt it's usually smaller, and in an alloy it also counts how the atoms share the space.", "Our own script averages the atoms' charges, and gives any maximum of the density on a bond between two like atoms of a non-metal or metalloid to those atoms.", "Electrons between the atoms, as in an electride, count as an atom's unless the density has a maximum there.", "The values leave out spin–orbit coupling.", "The remaining notes are on the crystal's structure and ground state.", "r²SCAN+U can choose the wrong magnetic order, or give one to a crystal that really has none."], "caution": "The crystal's structure or ground state is in some doubt; see the notes after the results.", "values": {"mean_charges_e": {"Ni": 1.42, "Pt": 1.88, "Nb": 2.88, "O": -1.03}, "mean_basin_volumes_Å3": {"Ni": 8.6, "Pt": 11.7, "Nb": 9.0, "O": 11.7}}, "structure": {"cell": {"a": 4.657, "c": 9.166}, "sites": [["Ni", "2a", 0, 0, 0], ["Pt", "2a", 0, 0, 0.3338], ["Nb", "2a", 0, 0, 0.673], ["O", "4c", 0.1902, 0.1902, 0.5024], ["O", "4c", 0.1948, 0.1948, 0.1706], ["O", "4c", 0.2038, 0.2038, 0.8273]], "relaxed_in": "r²SCAN+U (U = 2.4 eV on Ni)", "starting_structure": "a calculated one from the Alexandria database"}, "ground_state": {"method": "r²SCAN+U", "program": "our DFT code", "energy_above_hull_meV_per_atom": 61, "magnetic_order": "ferromagnetic", "kind_of_order_is_decided_in_this_method": false}, "notes_on_the_results": {"notes": ["The remaining notes are on the crystal's structure and ground state.", "The magnetic order is undecided, since the lowest states are too close to rank with confidence.", "The crystal comes out as a metal with its U, which suits insulators: a U favours moments, and an order of charges or orbitals that would open a gap can be missed.", "Spin–orbit coupling takes the ground state's density of states at the Fermi level from 0.30 to 0.43 per eV per atom."]}, "run_times": {"this_property": ["Our DFT code, r²SCAN+U single point with Bader charges (18 atoms, 512 k-points, spin-polarised): 76 s on 16 vCPUs (AMD EPYC)."]}}